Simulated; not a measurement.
{"formula": "UHSe2", "space_group": "R3m", "property": "band gap", "method": {"name": "HSE06, without phonons or spin–orbit coupling", "program": "dft", "known_error": "We have no test on such magnets, and in our tests on four magnetic dioxides of actinides HSE06 missed the measured gap by 0.3 eV on average."}, "notes": ["Whether the gap is direct is judged in the zone of the magnetic cell, which is twice as large as the crystal's primitive cell and folds its bands.", "HSE06 with spin–orbit coupling isn't set up here for magnets.", "Spin–orbit coupling, which is left out, splits a partly filled f shell, and may change this gap markedly.", "The remaining notes are on the crystal's structure and ground state.", "A partly filled 5f shell has several states in r²SCAN, and a calculation can end in one that is up to 0.1 eV per atom above the lowest, with another gap and another ranking of the magnetic orders.", "The ground state's moments on uranium are the spins alone, without the orbital moments that spin–orbit coupling brings. The real moments on uranium, and their order, may be quite different, or they may vanish.", "r²SCAN puts the filled 5f levels of uranium too high and the empty ones too low, so the real gap may be much wider than r²SCAN's.", "r²SCAN+rVV10 can choose the wrong magnetic order, or give one to a crystal that really has none."], "caution": "The crystal's structure or ground state is in some doubt; see the notes after the results.", "values": {"band_gap_eV": 1.82, "gap_type": "indirect", "least_direct_gap_eV": 1.89, "band_gap_with_spin_orbit_eV": null}, "structure": {"cell": {"a": 3.808, "c": 19.804}, "sites": [["U", "3a", 0, 0, 0], ["H", "3a", 0, 0, 0.3334], ["Se", "3a", 0, 0, 0.5773], ["Se", "3a", 0, 0, 0.7559]], "relaxed_in": "r²SCAN+rVV10", "starting_structure": "a calculated one from the Alexandria database"}, "ground_state": {"method": "r²SCAN+rVV10", "program": "dft", "energy_above_hull_meV_per_atom": 89, "band_gap_eV": 0.27, "band_gap_with_spin_orbit_eV": 0.0, "magnetic_order": "antiferromagnetic", "kind_of_order_is_decided_in_this_method": false}, "notes_on_the_results": {"notes": ["The remaining notes are on the crystal's structure and ground state.", "The magnetic order is undecided, since the lowest states are too close to rank with confidence."]}, "run_times": {"this_property": ["HSE06 single point with band energies, 2 runs (8 atoms, 49 k-points, bands at 5 k-points, spin-polarised): 1.9 to 9.7 min each on 16 vCPUs (AMD EPYC).", "PBEsol+U single point, 2 runs (8 atoms, 16 k-points, spin-polarised): 6 to 7 s each on 4 vCPUs (AMD EPYC).", "PBEsol+U search for the lowest filling of the orbitals (8 atoms, 16 k-points, spin-polarised, light settings): 74 s on 4 vCPUs (AMD EPYC).", "Together these used 3.2 vCPU-hours."]}}